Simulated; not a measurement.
{"formula": "EuNpN3", "space_group": "Imma", "property": "relaxed structure and formation energy", "method": {"name": "r²SCAN", "program": "dft", "known_error": "On compounds of Pa to Cm in our tests, with or without rVV10, it missed over 50 measured formation enthalpies by 0.07 to 0.08 eV per atom and 147 volumes by 2.2% on average."}, "notes": ["A learned potential took the relaxation's first steps, and DFT finished it. No distortion of lower symmetry was looked for, except any that an order of spins or orbitals brings, so the crystal may be unstable against one.", "The values with spin–orbit coupling rest on a further run, with no atom moved and the spins started along c. All the others leave it out. With Pa to Cm we haven't tested the coupling's effect on the formation energy against measurement, and it can differ much between functionals and between programs.", "The hull is built from a list of measured and predicted phases of these elements, in the same method. Most of those were relaxed by a learned potential and then loosely by DFT, which in a few left the potential's cell as it was.", "In our tests the cohesive energies of Th to Cm missed by up to 1 eV per atom.", "The states at the Fermi level are averaged over about 0.1 eV.", "A label such as N1 counts that element's sites, in the structure's order.", "Our list of phases has no other structure of this formula, so none was compared.", "r²SCAN can make the volume of a compound of divalent Eu 5% too small. It also binds trivalent Eu too weakly, by about 0.6 eV for each Eu atom beyond its usual error, in our test against measurement.", "A partly filled 5f shell has several states in r²SCAN, and a calculation can end in one that is up to 0.1 eV per atom above the lowest, with another gap and another ranking of the magnetic orders. In our tests, r²SCAN's volumes for metals with moments on uranium, plutonium or americium ran from 6% too small to 15% too large.", "The moments on neptunium are the spins alone, without the orbital moment, which opposes the spin and is usually as large or larger. The real moments on neptunium, and their order, may be quite different, and in many such metals they vanish.", "Neptunium has no stable isotope, so this crystal is radioactive.", "r²SCAN can give a metal moments that are too large, or that the real one lacks, and can choose the wrong order."], "caution": "Some of these results are doubtful; see the notes after them.", "structure": {"cell": {"a": 5.835, "b": 8.314, "c": 5.887}, "sites": [["Eu", "4e", 0, 0.25, 0.4861], ["Np", "4a", 0, 0, 0], ["N", "4e", 0, 0.25, 0.9011], ["N", "8g", 0.25, 0.0555, 0.25]], "relaxed_in": "r²SCAN", "before_relaxation": {"source": "a calculated one, made by putting other elements into a structure from the Materials Project or the Crystallography Open Database and relaxing it with the learned potential PET-OMat", "space_group": "Imma", "cell": {"a": 5.877, "b": 8.295, "c": 5.933}, "sites": [["Eu", "4e", 0, 0.25, 0.4872], ["Np", "4a", 0, 0, 0], ["N", "4e", 0, 0.25, 0.9088], ["N", "8g", 0.25, 0.0518, 0.25]]}}, "values": {"formation_energy_eV_per_atom": -1.236, "energy_above_hull_meV_per_atom": 67, "cohesive_energy_eV_per_atom": 5.42, "band_gap_eV": 0.0, "states_at_fermi_level_per_eV_per_atom": 1.16, "unenhanced_sommerfeld_coefficient_mJ_per_K2_per_mol_of_atoms": 2.73, "density_g_per_cm3": 10.03, "volume_Å3_per_atom": 14.28, "magnetic_order": "ferromagnetic", "kind_of_order_is_decided_in_this_method": true, "net_moment_μB_per_formula_unit": 7.06, "formation_energy_with_spin_orbit_eV_per_atom": -1.311, "band_gap_with_spin_orbit_eV": 0.0, "states_at_fermi_level_with_spin_orbit_per_eV_per_atom": 1.15, "dimensions_of_bonding": 3, "is_polar": false, "nearest_neighbours_Å": {"Np–N": 2.12, "Eu–N": 2.44}, "neighbours": {"Eu": "11 N (5 at 2.44 to 2.58 and 6 at 2.99 to 3.32 Å) and 8 Np (2 at 3.54, 4 at 3.58 and 2 at 3.67 Å) [1 more N at 3.44 Å]", "Np": "6 N (4 at 2.12 and 2 at 2.16 Å) and 8 Eu (2 at 3.54, 4 at 3.58 and 2 at 3.67 Å) [NpN₆ octahedron, angles 87 to 93°]", "N1": "2 Np at 2.16 Å (149° apart) and 3 Eu (1 at 2.44 and 2 at 2.99 Å)", "N2": "2 Np at 2.12 Å (155° apart) and 2 Eu at 2.58 Å"}, "lowest_mixture_of_other_formulas": [{"formula": "Eu2NpN4", "space_group": "Pbam", "share_of_atoms": 0.7, "formation_energy_eV_per_atom": -1.304, "structure_is_by_analogy": true}, {"formula": "Np16N25", "space_group": "R3", "share_of_atoms": 0.256, "formation_energy_eV_per_atom": -1.52, "structure_is_by_analogy": true}, {"formula": "N2", "space_group": "Pa-3", "share_of_atoms": 0.044, "formation_energy_eV_per_atom": -0.016, "structure_is_from": "the Materials Project"}], "energy_above_that_mixture_meV_per_atom": 67}, "notes_on_the_results": {"notes": ["Through its 11 N, Eu shares faces with 4 Eu and 6 Np, edges with 2 Eu and 2 Np, and corners with 10 Eu. Through its 6 N, Np shares faces with 6 Eu, edges with 2 Eu, and corners with 6 Np (Np–N–Np 149 to 155°).", "The formation energy is relative to distorted bcc Eu (antiferromagnetic in r²SCAN), α-Np and N₂ molecules.", "Its Eu has a moment of about 6 μB, which marks it as trivalent, or nearly so. The real trivalent ion has no moment in its ground state, since its orbital moment, which is left out here, cancels its spin. r²SCAN also puts its one empty majority-spin 4f level at or just above the Fermi level, which closes any real gap or makes it far too narrow.", "It has no gap, as the valence and conduction bands overlap, by at least 0.38 eV. r²SCAN puts europium's filled 4f states too high, which often closes a gap, and then makes its magnetic order unreliable. In that functional the crystal's electrons nearly fill whole bands, so the real one may well be a semiconductor. DFT can miss strong correlation in the 5f bands of neptunium, so the real states at the Fermi level may be quite different."]}, "run_times": {"relaxation_and_ground_state": ["r²SCAN single point, 4 runs (10 atoms, spin-polarised): from 78 s (4×4×4 k-mesh) to 1.8 min (6×6×6 k-mesh, light settings) on 4 vCPUs (Intel Xeon), summing to 6.4 min.", "r²SCAN single point, 20 runs (spin-polarised): from 58 s (10 atoms, 4×4×4 k-mesh) to 16 min (10 atoms, 576 k-points) on 16 vCPUs (Intel Xeon), summing to 1.8 h.", "r²SCAN single point, 3 runs (spin-polarised): from 11 min (40 atoms, 72 k-points, light settings) to 22 min (20 atoms, 288 k-points) on 32 vCPUs (Intel Xeon), summing to 44 min.", "r²SCAN relaxation, 2 runs (10 atoms, 300 k-points, spin-polarised, 7 steps): 2.0 to 22 min each on 16 vCPUs (Intel Xeon).", "r²SCAN relaxation (20 atoms, 150 k-points, spin-polarised, 9 steps): 44 min on 32 vCPUs (Intel Xeon).", "r²SCAN relaxation, with its SCF unconverged, 2 runs (spin-polarised): 4.8 min (10 atoms, 300 k-points) and 6.7 min (20 atoms, 150 k-points) on 16 vCPUs (Intel Xeon).", "r²SCAN single point, with its SCF unconverged, 2 runs (spin-polarised): 7.1 min (10 atoms, 576 k-points) and 2.0 h (20 atoms, 288 k-points) on 16 vCPUs (Intel Xeon).", "r²SCAN single point with band energies, 2 runs (10 atoms, 576 k-points, spin-polarised): 84 s (bands at 244 k-points) and 91 s (bands at 4 k-points) on 16 vCPUs (Intel Xeon).", "r²SCAN single point with density of states (10 atoms, 5×5×5 k-mesh, 10×10×10 k-mesh for the density of states, spin-polarised): 38 s on 16 vCPUs (Intel Xeon).", "r²SCAN+SOC single point with density of states (10 atoms, 5×5×5 k-mesh, 10×10×10 k-mesh for the density of states): 4.1 min on 16 vCPUs (AMD EPYC).", "Together these used 122 vCPU-hours."]}}